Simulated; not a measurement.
{"material": "amorphous SiO₂/largely crystalline HfO₂ with an oxide layer of Eu", "family": "dipole layers between amorphous silica and largely crystalline hafnia", "design": {"dopant": "Eu", "codopant": null, "share": 50}, "added_cations_1e14_per_cm2": {"Eu": 7.26}, "method": "Learned potentials made this structure. NEP89 quenched the two films, and PET-MAD relaxed them, and then, with every mass set to 25 u, melted the middle of the stack at 5000 K, held it at 3200 K for 4.5 ps, cooled it to 1400 K in 9 ps and then to 100 K, and relaxed it. r²SCAN in VASP at 420 eV (PAW, Γ point, dipole correction) then relaxed it for up to 12 steps, towards 0.12 eV/Å. Atoms tagged 0 stayed where the potentials put them, and those tagged 2 moved as one body. A threshold shift is the vacuum step of a blank, which is the same stack with a layer of HfO₂, less this stack's. The learned potential is poor for open 4f shells, so it melted Y in place of Eu, and only the DFT relaxation tells the two apart. There Eu is trivalent, with its 4f electrons held in the core, so their levels are left out of the gap. Our DFT code has no PAW file of Eu, Gd or Yb with 4f in the core, so VASP calculated these cells. The undoped ones are our DFT code's.", "check_against_measurements": "This method missed its check: for six elements, differences between mean shifts were 0.32 V off, where 0.25 was allowed and predicting no change gives 0.44. That supports a large change's direction, and not its size. The other quantities are unchecked. No measured shift was compared for Eu.", "limits": "There is no silicon channel, gate metal or fixed charge, and the layer was put at the interface by hand. The potentials have no explicit long-range electrostatics. PET-MAD's energies favour large dipoles more than r²SCAN's do, so it probably exaggerates differences between layers. The slab's free faces can set its gap. The melt's height is fixed by an assumed volume for each oxide, which the added thickness mostly repeats.", "note": "This is one small glass. Its step scatters from glass to glass by 0.6 to 1.2 V, depending on the layer, so only the mean of many is a prediction. A state's shares are of its weight inside VASP's PAW spheres, and another division would give other shares.", "zero_of_the_shifts": "The blank only adds HfO₂ to HfO₂, which should shift nothing, yet its vacuum step lies 0.26 ± 0.05 V from that of the stack with no layer, for an unknown cause. So the zero of these shifts is unsure by about that much, and those from the blank were mostly more negative than the measured ones.", "threshold_shift_of_all_cells_V": {"mean": -0.406, "standard_error": 0.071, "cells": 128, "mean_from_the_stack_with_no_layer": -0.141}, "r2SCAN": {"vacuum_step_hafnia_less_silica_eV": -0.368, "slab_gap_eV": 4.351, "highest_filled_state_shares": {"O": 0.93, "Si": 0.0, "Hf": 0.05, "Eu": 0.02}, "lowest_empty_state_shares": {"O": 0.39, "Si": 0.16, "Hf": 0.04, "Eu": 0.41}, "threshold_shift_V": -1.322, "largest_force_left_eV_per_angstrom": 0.143, "dopants": {"Eu": {"effective_coordination_number": 5.05, "oxygen_bond_angstrom": 2.303, "share_of_its_oxygens_on_Si": 0.32, "share_of_its_oxygens_on_Hf": 0.64}}, "Si_O_Si_bridges": 44, "oxygens_on_one_Si": 8, "O_O_bonds": 0}, "structure_from_the_learned_potentials": {"cell_angstrom": [10.5, 10.5, 29.0], "elements": "O O O O O O O O O Si O O Si Si O Si Si Si O O O O O O O Si O O O O O Si O O O O O O O O O O Si Si Si O Si O O O Si O O O Si Si O O Si Si Si O Si O Si Si O O Si O Si Si O Hf O O O O O O O Hf Hf O O O Hf Hf O Hf O O O Hf Hf O Hf O O O Hf O O O O O O Hf O O O O Hf O O Hf O Hf Hf O O O O Hf O Hf O O O O O Hf O Hf Hf O Hf Hf O Hf O Hf O O O O Eu Eu O O Eu O O O Eu Eu Eu Eu O O O Eu O O", "tags": "10010001001010111010110111011000110111100011001000000010111011111011000022212112122111212112221111111212121121222111112212211211122222122122212211111111111111111111", "positions_angstrom": [[2.436, 2.457, 10.029], [7.977, 2.748, 6.774], [0.426, 9.484, 7.357], [4.177, 0.66, 14.724], [2.584, 2.646, 5.647], [4.185, 0.449, 6.108], [9.515, 9.741, 5.17], [1.787, 5.685, 9.909], [2.039, 4.202, 7.673], [7.746, 1.691, 7.97], [0.167, 10.171, 12.774], [6.371, 1.012, 7.513], [2.153, 0.987, 9.381], [0.568, 9.525, 5.73], [3.024, 4.202, 12.111], [5.2, 4.591, 9.473], [1.141, 6.744, 10.972], [9.56, 9.828, 8.145], [5.588, 0.33, 10.177], [1.297, 8.131, 5.233], [8.329, 6.454, 9.956], [3.182, 10.266, 9.633], [8.597, 4.931, 5.533], [8.486, 8.105, 11.836], [7.772, 2.275, 9.475], [2.714, 2.674, 11.623], [0.085, 3.268, 6.145], [5.052, 4.463, 13.767], [5.33, 5.044, 11.042], [8.351, 9.051, 7.389], [9.152, 0.88, 7.974], [5.559, 10.349, 6.766], [1.381, 2.008, 12.308], [0.087, 7.542, 10.062], [2.138, 6.81, 7.409], [0.785, 0.535, 10.175], [9.077, 9.392, 9.638], [6.68, 2.089, 11.717], [0.41, 6.296, 12.346], [9.245, 4.48, 8.117], [2.243, 1.184, 7.799], [7.773, 6.522, 7.484], [9.051, 7.944, 10.35], [3.817, 8.006, 11.665], [9.147, 3.828, 6.609], [1.614, 5.299, 5.35], [5.349, 1.818, 10.808], [8.038, 7.598, 5.147], [1.598, 0.23, 5.397], [6.657, 4.666, 8.744], [1.607, 3.85, 6.155], [4.051, 5.562, 8.667], [10.165, 6.702, 6.513], [6.602, 9.758, 5.626], [8.128, 2.504, 11.048], [1.216, 6.734, 6.074], [3.987, 9.433, 12.396], [4.197, 6.693, 12.548], [4.677, 9.654, 9.505], [2.69, 1.112, 6.23], [4.423, 5.069, 12.417], [2.225, 7.865, 11.432], [0.309, 0.887, 11.721], [4.67, 8.22, 10.29], [4.391, 9.72, 13.94], [8.066, 5.465, 8.664], [5.014, 2.952, 9.647], [9.224, 1.391, 11.63], [8.619, 6.443, 6.111], [5.19, 9.317, 7.998], [2.451, 5.576, 8.421], [8.099, 9.102, 5.777], [5.729, 3.896, 22.035], [4.26, 7.397, 23.423], [2.964, 2.15, 23.798], [9.64, 0.29, 17.926], [5.406, 9.146, 23.848], [7.162, 5.63, 20.196], [9.799, 5.749, 19.755], [8.259, 3.898, 21.845], [7.324, 7.355, 18.27], [6.846, 5.646, 22.326], [1.595, 2.149, 22.323], [4.335, 9.223, 19.917], [2.255, 5.628, 20.163], [1.815, 0.146, 18.15], [1.596, 9.148, 22.32], [0.363, 9.084, 18.026], [0.157, 2.146, 23.849], [5.897, 2.438, 18.546], [3.163, 8.95, 14.749], [2.965, 9.151, 23.795], [2.963, 5.652, 23.796], [4.259, 0.396, 23.425], [0.668, 5.665, 17.711], [9.562, 2.134, 19.789], [3.061, 3.739, 19.778], [6.013, 9.541, 13.987], [7.304, 3.897, 18.201], [1.744, 7.453, 18.213], [5.842, 9.007, 18.434], [3.009, 7.398, 21.838], [1.793, 9.135, 20.212], [5.404, 5.646, 23.848], [2.106, 3.905, 18.044], [8.214, 5.649, 23.802], [7.089, 2.19, 20.218], [8.704, 3.961, 19.666], [0.479, 3.899, 22.036], [4.27, 1.941, 19.608], [0.48, 7.399, 22.035], [0.158, 9.148, 23.848], [9.51, 7.398, 23.428], [7.084, 9.199, 20.12], [9.831, 7.294, 17.355], [6.104, 5.678, 18.334], [6.566, 8.97, 16.55], [2.748, 0.024, 16.204], [4.258, 3.896, 23.426], [8.26, 0.398, 21.844], [0.99, 9.431, 16.055], [8.216, 2.15, 23.803], [8.261, 7.397, 21.844], [3.114, 0.271, 19.704], [1.53, 5.36, 15.99], [6.847, 2.148, 22.328], [4.296, 10.288, 17.513], [4.704, 7.157, 18.571], [5.383, 2.67, 16.533], [3.009, 0.398, 21.839], [5.731, 0.398, 22.036], [9.512, 0.396, 23.427], [0.481, 0.398, 22.032], [1.595, 5.65, 22.322], [3.04, 7.521, 19.729], [5.406, 2.147, 23.853], [6.847, 9.148, 22.325], [8.414, 0.418, 19.594], [5.733, 7.397, 22.035], [9.509, 3.897, 23.43], [8.215, 9.15, 23.801], [8.604, 7.325, 19.808], [3.007, 3.898, 21.841], [0.157, 5.648, 23.85], [9.129, 8.549, 14.53], [6.8, 0.588, 18.217], [0.759, 8.494, 14.11], [0.53, 2.085, 18.112], [9.617, 9.04, 19.693], [7.632, 1.391, 14.597], [8.167, 10.131, 13.336], [4.098, 1.836, 11.858], [8.553, 3.97, 11.444], [2.028, 1.911, 16.129], [8.747, 5.862, 12.435], [3.018, 3.768, 16.055], [7.929, 7.324, 15.98], [6.172, 0.526, 15.872], [1.807, 2.113, 20.143], [6.29, 5.655, 16.378], [8.124, 5.53, 14.412], [6.749, 3.948, 15.07], [9.955, 4.026, 17.916], [4.744, 4.286, 18.844]]}, "structure_after_r2SCAN": {"cell_angstrom": [10.5, 10.5, 29.0], "elements": "O O O O O O O O O Si O O Si Si O Si Si Si O O O O O O O Si O O O O O Si O O O O O O O O O O Si Si Si O Si O O O Si O O O Si Si O O Si Si Si O Si O Si Si O O Si O Si Si O Hf O O O O O O O Hf Hf O O O Hf Hf O Hf O O O Hf Hf O Hf O O O Hf O O O O O O Hf O O O O Hf O O Hf O Hf Hf O O O O Hf O Hf O O O O O Hf O Hf Hf O Hf Hf O Hf O Hf O O O O Eu Eu O O Eu O O O Eu Eu Eu Eu O O O Eu O O", "tags": "10010001001010111010110111011000110111100011001000000010111011111011000022212112122111212112221111111212121121222111112212211211122222122122212211111111111111111111", "positions_angstrom": [[2.464, 2.45, 10.015], [7.977, 2.748, 6.774], [0.426, 9.484, 7.357], [4.377, 0.528, 14.68], [2.584, 2.646, 5.647], [4.185, 0.449, 6.108], [9.515, 9.741, 5.17], [1.778, 5.645, 9.894], [2.039, 4.202, 7.673], [7.746, 1.691, 7.97], [0.279, 10.096, 12.702], [6.371, 1.012, 7.513], [2.196, 0.975, 9.376], [0.568, 9.525, 5.73], [3.011, 4.191, 12.098], [5.2, 4.583, 9.466], [1.243, 6.759, 10.95], [9.56, 9.828, 8.145], [5.659, 0.351, 10.191], [1.297, 8.131, 5.233], [8.335, 6.451, 9.933], [3.253, 10.28, 9.637], [8.597, 4.931, 5.533], [8.471, 8.086, 11.809], [7.783, 2.27, 9.472], [2.733, 2.662, 11.607], [0.085, 3.268, 6.145], [5.034, 4.39, 13.764], [5.323, 5.01, 11.043], [8.351, 9.051, 7.389], [9.152, 0.88, 7.974], [5.559, 10.349, 6.766], [1.403, 1.985, 12.283], [0.088, 7.492, 10.121], [2.138, 6.81, 7.409], [0.823, 0.508, 10.138], [9.113, 9.364, 9.63], [6.723, 2.165, 11.717], [0.662, 6.356, 12.404], [9.245, 4.48, 8.117], [2.243, 1.184, 7.799], [7.773, 6.522, 7.484], [9.052, 7.917, 10.337], [3.916, 7.984, 11.62], [9.147, 3.828, 6.609], [1.614, 5.299, 5.35], [5.396, 1.843, 10.811], [8.038, 7.598, 5.147], [1.598, 0.23, 5.397], [6.657, 4.666, 8.744], [1.607, 3.85, 6.155], [4.051, 5.562, 8.667], [10.165, 6.702, 6.513], [6.602, 9.758, 5.626], [8.191, 2.492, 11.035], [1.216, 6.734, 6.074], [4.036, 9.391, 12.394], [4.19, 6.66, 12.528], [4.75, 9.67, 9.522], [2.69, 1.112, 6.23], [4.422, 5.031, 12.421], [2.358, 7.894, 11.223], [0.356, 0.846, 11.688], [4.829, 8.234, 10.295], [4.586, 9.592, 13.907], [8.066, 5.465, 8.664], [5.03, 2.941, 9.625], [9.266, 1.338, 11.59], [8.619, 6.443, 6.111], [5.19, 9.317, 7.998], [2.451, 5.576, 8.421], [8.099, 9.102, 5.777], [6.095, 3.71, 21.916], [4.626, 7.211, 23.304], [3.33, 1.964, 23.679], [9.897, 0.063, 17.844], [5.772, 8.96, 23.729], [7.512, 5.447, 20.094], [10.128, 5.56, 19.693], [8.625, 3.712, 21.726], [7.571, 7.177, 18.22], [7.212, 5.46, 22.207], [1.961, 1.964, 22.204], [4.642, 9.042, 19.838], [2.554, 5.451, 20.056], [2.092, -0.014, 18.077], [1.962, 8.962, 22.202], [0.681, 8.91, 18.043], [0.523, 1.96, 23.73], [6.199, 2.286, 18.506], [3.443, 8.774, 14.771], [3.331, 8.965, 23.676], [3.329, 5.466, 23.678], [4.625, 0.21, 23.306], [0.97, 5.5, 17.688], [9.839, 1.96, 19.67], [3.347, 3.555, 19.675], [6.197, 9.4, 13.87], [7.594, 3.731, 18.119], [2.058, 7.277, 18.115], [6.127, 8.812, 18.396], [3.375, 7.212, 21.719], [2.108, 8.955, 20.081], [5.77, 5.46, 23.729], [2.408, 3.803, 17.934], [8.58, 5.463, 23.683], [7.402, 2.018, 20.126], [9.006, 3.797, 19.574], [0.845, 3.713, 21.917], [4.556, 1.766, 19.5], [0.846, 7.213, 21.916], [0.524, 8.962, 23.729], [9.876, 7.212, 23.309], [7.407, 9.014, 20.024], [10.086, 7.148, 17.441], [6.387, 5.491, 18.28], [6.786, 8.78, 16.482], [2.986, -0.14, 16.174], [4.624, 3.71, 23.307], [8.626, 0.212, 21.725], [1.236, 9.269, 16.03], [8.582, 1.964, 23.684], [8.627, 7.211, 21.725], [3.436, 0.099, 19.591], [1.706, 5.253, 15.899], [7.213, 1.962, 22.209], [4.539, 10.122, 17.478], [4.992, 6.972, 18.503], [5.616, 2.514, 16.511], [3.375, 0.212, 21.72], [6.097, 0.212, 21.917], [9.878, 0.211, 23.308], [0.847, 0.212, 21.913], [1.961, 5.464, 22.203], [3.349, 7.338, 19.629], [5.772, 1.961, 23.734], [7.213, 8.962, 22.206], [8.712, 0.237, 19.508], [6.099, 7.211, 21.916], [9.875, 3.711, 23.311], [8.581, 8.964, 23.682], [8.944, 7.142, 19.684], [3.373, 3.712, 21.723], [0.523, 5.462, 23.732], [9.36, 8.328, 14.42], [7.066, 0.409, 18.168], [1.026, 8.348, 14.048], [0.787, 1.925, 17.952], [9.93, 8.878, 19.668], [7.815, 1.368, 14.536], [8.361, 9.989, 13.285], [4.134, 1.851, 11.851], [8.7, 3.945, 11.387], [2.286, 1.751, 16.028], [8.959, 5.846, 12.464], [3.277, 3.677, 15.86], [8.175, 7.116, 15.964], [6.39, 0.376, 15.86], [2.121, 1.935, 20.026], [6.485, 5.448, 16.333], [8.319, 5.348, 14.383], [6.926, 3.705, 14.944], [10.216, 3.907, 17.818], [5.07, 4.112, 18.866]]}, "run_times": ["melt and quench of 2 cells with the learned potential PET-MAD, 64 runs (164 atoms): 2,331 to 5,099 s each on 4 vCPUs (AMD EPYC, Intel Xeon).", "r²SCAN relaxation in VASP, 128 runs (164 atoms): 930 to 4,250 s each on 16 vCPUs (AMD EPYC, Intel Xeon).", "HSE06 single point in VASP, 4 runs (164 atoms): 1,273 to 1,551 s each on 16 vCPUs (AMD EPYC)."]}